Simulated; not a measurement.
{"material": "amorphous SiO₂/largely crystalline HfO₂ with an oxide layer of 50% Ce and 50% In", "family": "dipole layers between amorphous silica and largely crystalline hafnia", "design": {"dopant": "Ce", "codopant": "In", "share": 50}, "added_cations_1e14_per_cm2": {"Ce": 3.63, "In": 3.63}, "method": "Learned potentials made this structure. NEP89 quenched the two films, and PET-MAD relaxed them, and then, with every mass set to 25 u, melted the middle of the stack at 5000 K, held it at 3200 K for 4.5 ps, cooled it to 1400 K in 9 ps and then to 100 K, and relaxed it. r²SCAN at 500 eV (PAW, Γ point, dipole correction) then relaxed it for up to 12 steps, towards 0.12 eV/Å. Atoms tagged 0 stayed where the potentials put them, and those tagged 2 moved as one body. The undoped stacks' and crystalline oxides' values were calculated beforehand in the DFT code, with the same PAW files. A threshold shift is the vacuum step of a blank, which is the same stack with a layer of HfO₂, less this stack's.", "check_against_measurements": "This method missed its check: for six elements, differences between mean shifts were 0.32 V off, where 0.25 was allowed and predicting no change gives 0.44. That supports a large change's direction, and not its size. The other quantities are unchecked. No measured shift was compared for Ce. No measured shift was compared for In.", "limits": "There is no silicon channel, gate metal or fixed charge, and the layer was put at the interface by hand. The potentials have no explicit long-range electrostatics. PET-MAD's energies favour large dipoles more than r²SCAN's do, so it probably exaggerates differences between layers. The slab's free faces can set its gap. The melt's height is fixed by an assumed volume for each oxide, which the added thickness mostly repeats.", "note": "This is one small glass. Its step scatters from glass to glass by 0.6 to 1.2 V, depending on the layer, so only the mean of many is a prediction. A state's shares are as the DFT code divides it among the atoms, and another division would give other shares.", "zero_of_the_shifts": "The blank only adds HfO₂ to HfO₂, which should shift nothing, yet its vacuum step lies 0.26 ± 0.05 V from that of the stack with no layer, for an unknown cause. So the zero of these shifts is unsure by about that much, and those from the blank were mostly more negative than the measured ones.", "threshold_shift_of_all_cells_V": {"mean": -0.339, "standard_error": 0.061, "cells": 121, "mean_from_the_stack_with_no_layer": -0.083}, "r2SCAN": {"vacuum_step_hafnia_less_silica_eV": -1.127, "slab_gap_eV": 1.573, "highest_filled_state_shares": {"Si": 0.0, "O": 0.95, "Hf": 0.05, "Ce": 0.0, "In": 0.0}, "lowest_empty_state_shares": {"Si": 0.0, "O": 0.04, "Hf": 0.0, "Ce": 0.96, "In": 0.0}, "threshold_shift_V": 0.506, "largest_force_left_eV_per_angstrom": 0.4, "dopants": {"Ce": {"effective_coordination_number": 4.63, "oxygen_bond_angstrom": 2.215, "share_of_its_oxygens_on_Si": 0.76, "share_of_its_oxygens_on_Hf": 0.29}, "In": {"effective_coordination_number": 5.06, "oxygen_bond_angstrom": 2.123, "share_of_its_oxygens_on_Si": 0.33, "share_of_its_oxygens_on_Hf": 0.67}}, "Si_O_Si_bridges": 36, "oxygens_on_one_Si": 24, "O_O_bonds": 0}, "structure_from_the_learned_potentials": {"cell_angstrom": [10.5, 10.5, 30.0], "elements": "Si O O Si Si O O O O Si O O O Si O Si O Si O O O O Si O Si Si Si Si O O Si O O O Si Si Si Si O O O O Si O O O Si O O O O O O O O Si O O O O O O O O O Si O Si O Si O Si O O O Hf O O Hf O Hf Hf Hf O O Hf Hf O Hf O O O Hf O Hf O O O O O Hf Hf O O Hf O Hf O O O O O O Hf Hf O O Hf O O O O O Hf O Hf O O O Hf O Hf O O O Hf Hf O O Hf O O O O O O Ce Ce In O O O O O O O O In O O O Ce In In Ce O", "tags": "0111101011101010110111000111001100110100100001010011111111011110001000012122112121212112222112111121222122111121111221221211222222122112121121211111111111111111111111", "positions_angstrom": [[6.169, 8.598, 8.757], [9.976, 0.177, 12.416], [9.392, 3.108, 9.995], [8.988, 10.11, 11.276], [10.18, 5.32, 15.208], [3.147, 6.063, 6.998], [2.432, 5.093, 11.434], [7.966, 6.501, 6.254], [5.558, 8.046, 10.121], [6.912, 2.033, 17.213], [7.426, 10.186, 11.72], [3.481, 0.656, 8.417], [3.742, 2.243, 14.724], [1.668, 5.991, 7.688], [5.019, 4.892, 17.078], [1.436, 3.488, 6.388], [2.33, 4.398, 17.111], [5.329, 2.3, 14.353], [7.749, 8.847, 8.948], [0.43, 5.597, 13.734], [5.036, 1.29, 10.403], [3.374, 7.566, 11.185], [9.06, 3.06, 6.734], [9.16, 4.525, 7.379], [2.323, 1.757, 8.605], [0.792, 7.141, 13.209], [6.23, 5.23, 13.305], [2.16, 6.55, 10.794], [2.502, 4.258, 5.375], [5.231, 5.897, 5.598], [8.571, 7.689, 9.759], [8.58, 5.435, 15.284], [0.892, 1.212, 9.127], [1.892, 6.64, 9.168], [4.941, 7.658, 11.54], [0.354, 0.966, 13.532], [6.396, 6.218, 6.742], [6.44, 10.102, 12.99], [6.425, 4.864, 7.679], [9.197, 1.808, 7.768], [7.546, 5.409, 18.12], [5.918, 7.503, 7.597], [6.14, 3.351, 7.102], [2.119, 2.193, 7.053], [5.834, 2.175, 8.171], [3.086, 2.868, 9.554], [3.899, 4.96, 6.025], [5.322, 8.873, 12.612], [10.445, 3.09, 5.794], [4.702, 3.563, 6.353], [6.119, 2.1, 15.802], [3.734, 2.784, 12.107], [0.867, 7.121, 11.596], [6.211, 6.204, 14.612], [5.296, 6.248, 12.318], [4.353, 2.786, 10.639], [5.569, 3.854, 10.435], [9.086, 0.527, 9.976], [7.493, 2.953, 6.219], [4.479, 9.67, 15.121], [7.711, 6.548, 10.507], [9.384, 8.591, 10.828], [9.911, 1.127, 14.879], [9.209, 6.753, 8.585], [0.376, 6.528, 6.767], [5.028, 0.92, 8.836], [10.113, 8.095, 13.754], [9.854, 1.72, 9.25], [5.696, 10.062, 8.336], [9.309, 6.097, 7.137], [1.32, 4.409, 7.748], [3.543, 5.165, 16.421], [7.219, 10.017, 22.807], [3.703, 3.108, 18.938], [1.965, 2.282, 24.572], [5.469, 3.653, 23.097], [8.393, 2.606, 17.081], [8.342, 8.251, 16.585], [3.721, 6.237, 24.2], [0.312, 8.744, 18.834], [1.969, 3.652, 23.099], [5.282, 9.806, 19.002], [8.968, 8.903, 23.1], [8.37, 0.774, 19.872], [5.472, 5.091, 24.623], [7.095, 2.098, 20.507], [2.111, 10.199, 18.318], [7.217, 7.491, 22.616], [0.221, 6.238, 24.2], [0.216, 7.49, 22.615], [8.969, 7.533, 24.573], [5.415, 8.644, 20.934], [10.304, 2.163, 16.653], [5.47, 10.342, 24.622], [7.268, 6.466, 16.394], [3.995, 0.173, 17.685], [5.695, 7.78, 16.577], [3.332, 5.646, 19.48], [1.966, 7.532, 24.575], [0.083, 3.342, 18.48], [1.968, 8.902, 23.101], [7.22, 6.238, 24.199], [3.714, 7.49, 22.616], [8.512, 3.551, 20.637], [0.219, 0.989, 24.197], [0.219, 10.016, 22.809], [1.888, 4.151, 19.054], [3.602, 8.618, 18.985], [2.024, 8.174, 21.022], [1.636, 1.267, 17.068], [0.215, 2.24, 22.613], [7.371, 9.638, 14.234], [8.856, 6.216, 20.379], [9.118, 4.654, 19.115], [7.23, 7.406, 20.539], [8.969, 10.341, 24.623], [3.712, 2.24, 22.614], [5.198, 4.531, 19.066], [0.22, 4.767, 22.81], [1.97, 10.34, 24.624], [2.105, 3.434, 20.957], [5.466, 2.283, 24.568], [0.583, 5.84, 19.111], [3.777, 7.332, 20.513], [1.972, 5.09, 24.625], [3.719, 0.989, 24.198], [8.966, 2.283, 24.569], [3.719, 4.766, 22.81], [5.466, 7.532, 24.571], [8.969, 3.654, 23.097], [6.79, 0.397, 17.626], [7.22, 0.989, 24.196], [3.718, 10.016, 22.81], [5.697, 6.156, 20.2], [9.703, 0.168, 17.325], [5.468, 8.904, 23.099], [3.588, 1.992, 20.58], [7.214, 2.242, 22.613], [5.36, 0.825, 20.283], [8.863, 9.707, 18.852], [8.97, 5.092, 24.623], [8.906, 8.769, 20.877], [7.22, 4.769, 22.807], [2.307, 0.629, 20.047], [6.411, 2.809, 18.585], [0.174, 3.823, 15.572], [2.38, 3.888, 13.236], [10.115, 9.203, 15.514], [6.473, 9.596, 16.02], [3.238, 6.768, 16.699], [7.553, 4.793, 12.49], [1.465, 10.448, 14.153], [1.644, 9.061, 16.589], [5.787, 1.059, 13.378], [3.514, 5.158, 14.797], [0.147, 6.581, 16.136], [2.233, 7.55, 13.852], [1.423, 7.166, 17.573], [7.067, 8.674, 18.95], [5.439, 3.425, 20.942], [5.636, 3.775, 13.76], [4.132, 7.589, 14.769], [2.958, 0.51, 15.534], [0.133, 7.449, 20.525], [7.653, 4.431, 10.424], [0.937, 2.356, 12.99]]}, "structure_after_r2SCAN": {"cell_angstrom": [10.5, 10.5, 30.0], "elements": "Si O O Si Si O O O O Si O O O Si O Si O Si O O O O Si O Si Si Si Si O O Si O O O Si Si Si Si O O O O Si O O O Si O O O O O O O O Si O O O O O O O O O Si O Si O Si O Si O O O Hf O O Hf O Hf Hf Hf O O Hf Hf O Hf O O O Hf O Hf O O O O O Hf Hf O O Hf O Hf O O O O O O Hf Hf O O Hf O O O O O Hf O Hf O O O Hf O Hf O O O Hf Hf O O Hf O O O O O O Ce Ce In O O O O O O O O In O O O Ce In In Ce O", "tags": "0111101011101010110111000111001100110100100001010011111111011110001000012122112121212112222112111121222122111121111221221211222222122112121121211111111111111111111111", "positions_angstrom": [[6.169, 8.598, 8.757], [9.865, 0.126, 12.445], [9.389, 3.101, 10.014], [8.917, 10.095, 11.263], [9.826, 5.271, 15.184], [3.147, 6.063, 6.998], [2.411, 5.048, 11.412], [7.966, 6.501, 6.254], [5.501, 8.004, 10.099], [6.464, 1.804, 17.247], [7.351, 10.193, 11.699], [3.481, 0.656, 8.417], [3.487, 2.115, 14.64], [1.668, 5.991, 7.688], [4.498, 4.537, 17.184], [1.436, 3.488, 6.388], [1.804, 4.256, 17.152], [5.076, 2.22, 14.307], [7.749, 8.847, 8.948], [0.135, 5.431, 13.715], [5.031, 1.282, 10.403], [3.251, 7.568, 11.218], [9.06, 3.06, 6.734], [9.16, 4.525, 7.379], [2.323, 1.757, 8.605], [0.528, 6.961, 13.157], [5.988, 5.201, 13.352], [2.09, 6.502, 10.793], [2.502, 4.258, 5.375], [5.231, 5.897, 5.598], [8.56, 7.67, 9.754], [8.26, 5.637, 15.141], [0.892, 1.212, 9.127], [1.892, 6.64, 9.168], [4.834, 7.653, 11.519], [0.13, 0.844, 13.666], [6.396, 6.218, 6.742], [6.322, 10.064, 12.936], [6.425, 4.864, 7.679], [9.197, 1.808, 7.768], [7.323, 5.231, 17.922], [5.918, 7.503, 7.597], [6.14, 3.351, 7.102], [2.119, 2.193, 7.053], [5.834, 2.175, 8.171], [3.087, 2.881, 9.528], [3.899, 4.96, 6.025], [5.21, 8.888, 12.538], [10.445, 3.09, 5.794], [4.702, 3.563, 6.353], [5.772, 1.985, 15.794], [3.584, 2.639, 12.069], [0.703, 6.922, 11.547], [5.812, 6.108, 14.712], [5.182, 6.24, 12.307], [4.305, 2.753, 10.65], [5.509, 3.839, 10.527], [9.079, 0.53, 9.983], [7.493, 2.953, 6.219], [4.168, 9.544, 15.035], [7.722, 6.508, 10.51], [9.347, 8.583, 10.834], [9.588, 0.893, 14.956], [9.209, 6.753, 8.585], [0.376, 6.528, 6.767], [5.028, 0.92, 8.836], [9.866, 7.948, 13.68], [9.854, 1.72, 9.25], [5.696, 10.062, 8.336], [9.309, 6.097, 7.137], [1.32, 4.409, 7.748], [3.092, 4.927, 16.48], [6.627, 9.58, 22.824], [3.116, 2.714, 18.942], [1.373, 1.845, 24.59], [4.877, 3.216, 23.115], [7.98, 2.268, 17.163], [8.048, 8.284, 16.742], [3.129, 5.8, 24.218], [-0.18, 8.348, 18.838], [1.377, 3.215, 23.117], [4.669, 9.412, 18.864], [8.376, 8.466, 23.117], [7.796, 0.385, 19.828], [4.88, 4.654, 24.641], [6.538, 1.682, 20.52], [1.284, 10.059, 18.236], [6.625, 7.054, 22.633], [-0.371, 5.801, 24.218], [-0.376, 7.053, 22.633], [8.377, 7.096, 24.591], [4.846, 8.253, 20.946], [9.909, 2.033, 16.677], [4.878, 9.904, 24.64], [6.992, 6.462, 16.419], [3.382, -0.144, 17.638], [5.346, 7.749, 16.654], [2.767, 5.294, 19.561], [1.374, 7.094, 24.593], [-0.416, 3.008, 18.55], [1.376, 8.465, 23.119], [6.628, 5.801, 24.217], [3.122, 7.053, 22.634], [7.922, 3.151, 20.642], [-0.373, 0.552, 24.215], [-0.373, 9.579, 22.827], [1.361, 3.81, 19.104], [2.996, 8.245, 18.977], [1.443, 7.792, 21.05], [1.271, 1.224, 16.997], [-0.377, 1.803, 22.631], [7.194, 9.538, 14.205], [8.262, 5.829, 20.425], [8.59, 4.302, 19.149], [6.658, 7.085, 20.538], [8.377, 9.904, 24.641], [3.12, 1.803, 22.632], [4.582, 4.137, 19.145], [-0.372, 4.33, 22.828], [1.378, 9.903, 24.641], [1.544, 3.039, 20.973], [4.874, 1.846, 24.586], [0.028, 5.481, 19.146], [3.209, 7.01, 20.532], [1.38, 4.653, 24.642], [3.127, 0.552, 24.216], [8.374, 1.846, 24.587], [3.127, 4.329, 22.827], [4.874, 7.096, 24.589], [8.377, 3.217, 23.115], [6.273, 0.177, 17.585], [6.628, 0.552, 24.214], [3.126, 9.579, 22.827], [5.194, 5.794, 20.12], [9.71, -0.047, 17.628], [4.876, 8.467, 23.116], [3.03, 1.574, 20.588], [6.622, 1.805, 22.63], [4.784, 0.432, 20.177], [8.392, 9.334, 18.818], [8.378, 4.654, 24.641], [8.374, 8.398, 20.837], [6.628, 4.332, 22.825], [1.737, 0.245, 20.033], [5.945, 2.572, 18.609], [-0.438, 3.757, 15.676], [2.223, 3.768, 13.172], [9.898, 8.982, 15.502], [6.132, 9.514, 15.897], [2.888, 6.546, 16.765], [7.37, 4.788, 12.616], [1.236, 10.316, 14.275], [1.277, 8.792, 16.584], [5.656, 1.011, 13.356], [3.122, 4.96, 14.858], [-0.106, 6.499, 16.104], [1.952, 7.361, 13.823], [1.078, 6.878, 17.716], [6.532, 8.358, 18.961], [4.843, 2.999, 20.964], [5.375, 3.72, 13.748], [3.749, 7.451, 14.905], [2.738, 0.447, 15.638], [-0.438, 7.056, 20.545], [7.618, 4.39, 10.564], [0.7, 2.283, 13.265]]}, "run_times": ["melt and quench of 2 cells with the learned potential PET-MAD, 64 runs (166 atoms): 2,064 to 6,425 s each on 4 vCPUs (AMD EPYC, Intel Xeon).", "r²SCAN relaxation, 127 runs (166 atoms): 439 to 4,465 s each on 16 vCPUs (AMD EPYC, Intel Xeon).", "HSE06 single point, 4 runs (166 atoms): 802 to 1,595 s each on 16 vCPUs (AMD EPYC, Intel Xeon).", "r²SCAN relaxation, with no result as it passed its time limit: 21,604 s on 16 vCPUs (AMD EPYC)."]}